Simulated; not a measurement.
{"title": "Cl* + H* → HCl(g), at two neighbouring atoms of a step's edge (Si–Cl and Si–H) on otherwise H-covered 4H-SiC(000-1) with bilayer steps", "sort": "recombinative desorption", "process": "epitaxy on 4H-SiC from the vapour, or its doping, pretreatment or contamination", "equation": "Cl* + H* → HCl(g)", "surface": "H-covered 4H-SiC(000-1) with bilayer steps: the face that ends in C, with a strip of the top bilayer, four zigzag chains wide, that runs along ⟨11-20⟩ and repeats every eight. The slab is two atomic layers thinner between the strips. The site is at the edge that ends in atoms with one dangling bond each. At the other edge, a top atom of Si is bonded to the lower terrace, and one of C bears two H. The terraces are far narrower than an off-axis wafer's, and only one of the polytype's two sorts of bilayer is on top. Each dangling bond bears H, except at the reacting site. The site is two neighbouring atoms of a step's edge (Si and Si), of which the first bears Cl and the second H. In the equation, * marks a group on the surface.", "series": [{"series": "recombinative desorption, as the face changes (reaction: Cl* + H* → HCl(g); crystal: 4H-SiC; cover of the other sites: H)", "what_changes": "the face", "here": "(000-1) with bilayer steps, at two neighbouring atoms of a step's edge (Si–Cl and Si–H)"}, {"series": "recombinative desorption, as the reaction changes (crystal: 4H-SiC; face: (000-1) with bilayer steps; cover of the other sites: H; site: two neighbouring atoms of a step's edge)", "what_changes": "the reaction", "here": "Cl* + H* → HCl(g), at two neighbouring atoms of a step's edge (Si–Cl and Si–H)"}, {"series": "recombinative desorption, as the site changes (reaction: Cl* + H* → HCl(g); crystal: 4H-SiC; face: (000-1) with bilayer steps; cover of the other sites: H)", "what_changes": "the site", "here": "at two neighbouring atoms of a step's edge (Si–Cl and Si–H)"}], "method": {"slab": "The slab has 6 atomic layers, and was built at the bulk's r²SCAN+rVV10 lattice constants. Its lowest two layers are held, as is the underside's ending of H. The top's reconstruction and cover were chosen, and weren't tested against others. For this record DFT relaxed all but the 96 held atoms of the slab's 232 (Si₈₀C₈₀H₇₁Cl), in a periodic cell of 12.30 by 21.30 Å at 90° (2.62 nm²) that is 20 Å high.", "dft": "Plane-wave PAW DFT in our DFT code, with a cutoff of 510 eV (around which the plane waves fade out), the single k-point (0.25, 0.25), Gaussian smearing of 0.02 eV and a dipole correction. Each gas is one molecule in a box, at the same cutoff. Structures were converged on r²SCAN+rVV10's own forces, to 0.03 eV/Å unless a doubt says otherwise, by our optimiser, in which a learned potential only chooses the next point. Each energy is then a single point with a search for lower electronic states, magnetic ones included. The values in HSE06-D3(BJ), rev-vdW-DF2, RPBE and ωB97M-V are such single points on r²SCAN+rVV10's structures, and not those methods' own minima or saddles. RPBE has no dispersion term, so can put a state that dispersion binds, as it does a large adsorbed molecule, far too high.", "search": "Paths were searched with the potential PET-MAD (PET-MAD-S 1.6, learned from r²SCAN without spin), with D3(BJ) added. From 1 choice of reacting atoms it relaxed 80 poses with the bonds half made, tried to climb from 1 of them to saddles, and drove the bonds from 10 other starts, and found 10 paths, repeats included. One of the lowest paths was then tried in DFT. A lower path, or another reaction altogether, may exist.", "zero_point_terms": "They are harmonic, from the vibrations of 12 atoms at and around the reacting bonds, with all the others held. Each is for r²SCAN+rVV10's own states, and needn't suit a method whose value is between others."}, "known_errors": ["This sort of step missed our check against measurements. Against 6 measured barriers to the desorption of H₂ from Si, Ge and diamond, and of HCl and HBr from Ge, with zero-point terms added and the lowest of our mechanisms for each, r²SCAN+rVV10 was off by 0.33 eV on average (15% of their mean size), and too high in 4. On the same structures the error was 0.34 eV (15%) in HSE06-D3(BJ), 0.43 eV (19%) in rev-vdW-DF2, 0.49 eV (21%) in RPBE. Of 8 differences over 0.3 eV between those cases, r²SCAN+rVV10 had the right sign in 8, and was off by 0.63 eV (39%) on average. Most of the references rest on desorption peaks with an assumed prefactor, and are uncertain by about 15%. The largest misses, on diamond, are each for one mechanism. ", "In 94 random steps of this kind, a second search with two to four times the tries found a path more than 0.1 eV lower, or one with no barrier, in 6, where barriers averaged 1.0 eV. Six slower ones hadn't ended, and neither search can find a mechanism that wasn't among its routes.", "On our structures, mostly of non-metals, VASP's single points repeated 133 of r²SCAN+rVV10's barriers to 0.008 eV on average (1% of their mean size), and 159 reaction energies to 0.012 eV (1%). A finer k-mesh moved such values by under 0.01 eV on average (under 1%), and by 0.17 eV at most.", "Energies are electronic ones, extrapolated to no smearing, with no zero-point, thermal or entropy terms and no spin–orbit coupling. They hold for this slab and coverage, and the slab's size wasn't varied for this case."], "doubts": ["Some of these results are doubtful; see the notes after them."], "reacting_bonds": {"site_and_mechanism": "the two groups join and leave", "bonds_to_form": ["Cl232–H231"], "bonds_to_break": ["Si18–H231"], "bonds_free_to_break_or_stay": ["Si19–Cl232"]}, "outcome": "No saddle was found. The atoms were dragged into the product's bonding, and fell out of it when they were let go. So as far as it was followed, the step needs only the rise to the products apart. The rest of the way to the gas wasn't calculated.", "values": [{"quantity": "rise with no saddle", "definition": "The energy of the products apart less that of the surface before the step. r²SCAN+rVV10 found no saddle on the way. The other methods didn't test for one.", "eV": {"r²SCAN+rVV10": 4.14, "HSE06-D3(BJ)": 4.32, "rev-vdW-DF2": 4.05, "RPBE": 3.45, "ωB97M-V": 4.63}, "agreement": "The slab's 4 methods with dispersion span 0.58 eV, or 14% of r²SCAN+rVV10's value.", "zero_point_term_to_add_eV": {"r²SCAN+rVV10": -0.11}}, {"quantity": "reaction energy", "definition": "The energy of the products apart less that of the surface before the step. It's negative where the step releases energy. The surface after is the lowest of 2 relaxed forms.", "eV": {"r²SCAN+rVV10": 4.14, "HSE06-D3(BJ)": 4.32, "rev-vdW-DF2": 4.05, "RPBE": 3.45, "ωB97M-V": 4.63}, "agreement": "The slab's 4 methods with dispersion agree on the sign, and span 0.58 eV, or 14% of r²SCAN+rVV10's value. RPBE, without dispersion, has the same sign as r²SCAN+rVV10.", "zero_point_term_to_add_eV": {"r²SCAN+rVV10": -0.11}}], "states": {"about": "All of these are r²SCAN+rVV10's, unless a key names another method. An atom's number is its place in the cell, and a bonded neighbour is any atom within about 1.3 times the sum of the covalent radii, which at a saddle can be a mere contact. Energies count from the surface before the step, with any arriving gas far away. Stiff vibrations are the harmonic ones above 1300 cm⁻¹, of the atoms around the reacting bonds alone. Atoms' moments are Hirshfeld's. A slab's gap and edges are those of the whole thin slab at its k-points, surface states and underside included, so they aren't the material's own. Those points omit Γ, so they can overstate even the slab's gap, and serve only to compare states. Where a molecule has no bound empty level, its LUMO is a state of its box. The dipole is the whole cell's, and is positive where its positive end is on top.", "in_order": [{"state": "the surface before the step", "is": "a minimum", "energy_eV": 0.0, "lengths_Å": {"Cl232–H231": 3.16, "Si18–H231": 1.49, "Si19–Cl232": 2.12}, "stiff_vibrations_per_cm": [2160, 3008, 3014, 3014], "bonded_neighbours_Å": {"Si18": "H231 1.49, C1 1.87, C2 1.87, C46 1.88", "Si19": "C3 1.85, C2 1.85, C47 1.88, Cl232 2.12", "H231": "Si18 1.49", "Cl232": "Si19 2.12"}, "bader_charges_e": {"Si18": 2.88, "Si19": 2.91, "H231": -0.71, "Cl232": -0.8}, "gap_eV": {"r²SCAN+rVV10": 3.29, "HSE06-D3(BJ)": 3.89}, "band_edges_from_the_vacuum_eV": {"r²SCAN+rVV10": {"highest_filled": -4.63, "lowest_empty": -1.34}, "HSE06-D3(BJ)": {"highest_filled": -5.03, "lowest_empty": -1.14}}, "dipole_e_Å": 2.36}, {"state": "the path's start", "is": "a minimum", "energy_eV": 0.0, "lengths_Å": {"Cl232–H231": 3.16, "Si18–H231": 1.49, "Si19–Cl232": 2.12}}, {"state": "the path's end", "is": "no minimum, but the point to which the atoms were dragged", "energy_eV": 4.01, "lengths_Å": {"Cl232–H231": 1.28, "Si18–H231": 3.84, "Si19–Cl232": 4.0}}, {"state": "the surface after the step", "is": "a minimum", "stiff_vibrations_per_cm": [3015, 3015, 3024], "bonded_neighbours_Å": {"Si18": "C2 1.87, C1 1.87, C46 1.88", "Si19": "C2 1.87, C3 1.87, C47 1.88"}, "bader_charges_e": {"Si18": 2.14, "Si19": 2.14}, "moments_muB": {"cell": 2.0, "Si19": 0.6, "Si18": 0.6, "C2": 0.12}, "gap_eV": {"r²SCAN+rVV10": 1.73, "HSE06-D3(BJ)": 2.16}, "band_edges_from_the_vacuum_eV": {"r²SCAN+rVV10": {"highest_filled": -3.67, "lowest_empty": -1.94}, "HSE06-D3(BJ)": {"highest_filled": -3.97, "lowest_empty": -1.81}}, "dipole_e_Å": 2.48}, {"state": "the leaving gas", "is": "a molecule of HCl", "lengths_Å": {"Cl232–H231": 1.28}, "stiff_vibrations_per_cm": [2971], "bonded_neighbours_Å": {"H231": "Cl232 1.28", "Cl232": "H231 1.28"}, "bader_charges_e": {"H231": 0.29, "Cl232": -0.29}, "homo_lumo_gap_eV": {"r²SCAN+rVV10": 7.77, "HSE06-D3(BJ)": 8.29}}]}, "structures": {"about": "Positions in Å of the reacting groups and the atoms that hold them, with the vacuum along +z. The slab is periodic in its plane, so two bonded atoms may be printed a cell apart. The minima and saddles are r²SCAN+rVV10's.", "the path's start": "C1 1.54 9.74 13.12; C2 4.60 9.75 13.12; C3 7.69 9.75 13.12; Si18 3.07 8.87 12.51; Si19 6.15 8.91 12.54; C46 3.07 8.87 10.63; C47 6.15 8.86 10.66; H231 3.06 7.47 13.04; Cl232 6.15 7.06 13.57", "the surface after the step": "C1 1.53 9.73 13.13; C2 4.61 9.73 13.13; C3 7.69 9.73 13.13; Si18 3.07 8.86 12.50; Si19 6.15 8.86 12.50; C46 3.08 8.88 10.62; C47 6.15 8.88 10.62"}, "notes_on_the_results": {"doubts": ["The total spin changes between the path's start and the path's end. The crossing between the spin states wasn't calculated, and may lie higher or slow the step.", "The program warned of the electronic state or energy of the path's end (changed order)."]}, "run_times": ["relaxations with the learned potential PET-MAD and D3(BJ) (232 atoms): 47 s on 8 vCPUs (Intel Xeon).", "search for the step's paths with the learned potential PET-MAD and D3(BJ) (232 atoms): 3,480 s on 16 vCPUs (Intel Xeon).", "r²SCAN+rVV10 relaxation in our DFT code, with the learned potential PET-MAD choosing the steps, 4 runs (230 to 232 atoms): 87 to 422 s each on 16 vCPUs (AMD EPYC).", "r²SCAN+rVV10 single point in our DFT code, with a search for lower electronic states, 7 runs (230 to 232 atoms): 107 to 705 s each on 16 vCPUs (AMD EPYC, Intel Xeon).", "r²SCAN+rVV10 search for saddles and their ends in our DFT code, with the learned potential PET-MAD choosing the steps (232 atoms): 3,903 s on 16 vCPUs (AMD EPYC).", "r²SCAN+rVV10 relaxation of a molecule in our DFT code, with the learned potential PET-MAD choosing the steps (2 atoms): 14 s on 8 vCPUs (AMD EPYC).", "r²SCAN+rVV10 single point of a molecule in our DFT code, with a search for lower electronic states (2 atoms): 15 s on 8 vCPUs (AMD EPYC).", "rev-vdW-DF2 single point of a molecule in our DFT code, with a search for lower electronic states (2 atoms): 14 s on 8 vCPUs (AMD EPYC).", "RPBE single point of a molecule in our DFT code, with a search for lower electronic states (2 atoms): 12 s on 8 vCPUs (AMD EPYC).", "HSE06-D3(BJ) single point of a molecule in our DFT code, with a search for lower electronic states (2 atoms): 16 s on 8 vCPUs (AMD EPYC).", "ωB97M-V single point of a molecule in our DFT code, with a search for lower electronic states (2 atoms): 36 s on 8 vCPUs (AMD EPYC).", "rev-vdW-DF2 single point in our DFT code, with a search for lower electronic states, 2 runs (230 to 232 atoms): 114 to 254 s each on 16 vCPUs (AMD EPYC).", "RPBE single point in our DFT code, with a search for lower electronic states, 2 runs (230 to 232 atoms): 85 to 167 s each on 16 vCPUs (AMD EPYC).", "HSE06-D3(BJ) single point in our DFT code, with a search for lower electronic states, 2 runs (230 to 232 atoms): 23 to 28 s each on one H200.", "ωB97M-V single point in our DFT code, with a search for lower electronic states, 2 runs (230 to 232 atoms): 79 to 94 s each on one H200.", "r²SCAN+rVV10 force constants by finite differences in our DFT code, 2 runs (230 to 232 atoms): 2,187 to 2,753 s each on 16 vCPUs (AMD EPYC, Intel Xeon).", "r²SCAN+rVV10 force constants by finite differences in our DFT code (2 atoms): 33 s on 8 vCPUs (AMD EPYC)."]}